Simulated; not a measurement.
{"formula": "Ca3Zn", "space_group": "Cmcm", "property": "phonon-limited electrical resistivity", "method": {"name": "An attempt at harmonic phonons and their coupling to the electrons by linear response in r²SCAN, without spin–orbit coupling, and then at the Boltzmann equation, whose result our own script scales to the converged plasma energy", "program": "dft", "known_error": "In our tests it gave 0.35 to 1.6 times the measured resistivities of 37 compounds, and typically 0.85 times."}, "caution": "Some of these results are doubtful; see the notes after them.", "structure": {"cell": {"a": 4.094, "b": 13.228, "c": 10.137}, "sites": [["Ca", "4c", 0, 0.0719, 0.25], ["Ca", "8f", 0, 0.3558, 0.0632], ["Zn", "4c", 0, 0.7459, 0.25]], "relaxed_in": "r²SCAN", "starting_structure": "a calculated one from the Materials Project"}, "values": {"resistivity_300K_microohm_cm": null}, "ground_state": {"method": "r²SCAN", "program": "dft", "energy_above_hull_meV_per_atom": 1, "magnetic_order": "ferromagnetic", "kind_of_order_is_decided_in_this_method": false}, "notes_on_the_results": {"notes": ["No value is given. The ground state has moments, which a run in PBEsol didn't keep, and this calculation is of the crystal without them.", "The run's numbers follow all the same. They may be far off.", "The DFT code relaxed the crystal again in r²SCAN, where its volume is 0.1% larger. Linear response gave its harmonic phonons and their coupling to the electrons, on a mesh that stands for a supercell 12 Å wide. The electrons' smearing of 0.4 eV, with which the phonons were calculated, can hide a weak charge-density wave. For the sums over the Fermi surface, the phonons and their coupling were interpolated onto a much denser mesh.", "By the Boltzmann equation, phonons give a perfect crystal 30.9 μΩ cm at 300 K, as the inverse of its mean conductivity. It is 35.6 along a, 24.9 along b and 34.7 along c.", "Carriers, in r²SCAN: a plasma energy of 3.52 eV, 1.04 states per eV per atom at the Fermi level, and a root mean square speed of 0.40 × 10⁶ m/s. The plasma energy is a root mean square over directions. It is 3.44 along a, 3.87 along b and 3.23 along c.", "Scattering: λ = 0.32, and λ_tr = 0.34 with each collision counted by how much it turns the current. Half of λ_tr comes from phonons under 8.9 meV. The lifetime, by Drude's formula, is 12.8 fs.", "In μΩ cm, the resistivity is 1207 λ_tr over the square of the plasma energy in eV, times 0.98 for how fully 300 K excites the phonons, and times 0.96 for the rest: the current favours the states that scatter least, and the bands change within kT of the Fermi level. With only the temperature and the phonons' excitation changed, as in Ziman's formula, it rises by 0.345% per K at 300 K, and falls to 6.39 μΩ cm at 77 K, where that formula errs high. Half of the resistivity at 77 K comes from phonons under 8.1 meV.", "The mean free path, weighted by the current, is 6.14 nm. A square wire 8 nm wide along b, the best of three directions at right angles, would have 38.0 μΩ cm, if its walls scatter every electron diffusely. Wires in other directions may differ: in our two tests on cubic metals, they gave up to 7% more in NiAl, and about twice as much in ReO₃.", "By Drude's formula, the resistivity is scaled from the plasma energy on the Fermi surface's mesh to the converged one. The mean free path isn't scaled, and its change with the mesh isn't given. With an eighth of the points on the mesh for the Fermi surface, the resistivity comes out within 1%, and the wire's differs by 1%. The full mesh's density of states is within 3% of the converged one. The phonons' own mesh wasn't refined. At q = (0, 0, 0.5), q = (0, 1, 0), q = (0.5, 0.5, 0) and q = (0.5, 0.5, 0.5) in the reciprocal axes of the cell that is given, where a distortion would double the primitive cell, the phonons are merely interpolated, so an instability there could be missed.", "The remaining notes are on the crystal's structure and ground state.", "The magnetic order is undecided, since a rougher run with opposed spins, which are slight within the atomic spheres, ended near or below parallel spins and wasn't followed up. DFT often gives a metal weak moments that the real one lacks, so this one's may not be real."]}, "run_times": {"this_property": ["r²SCAN single point (8 atoms, 48 k-points): 8 s on 4 vCPUs (AMD EPYC).", "r²SCAN relaxation, 2 runs (8 atoms): 9 s (144 k-points, 4 steps) and 13 s (320 k-points, 5 steps) on 16 vCPUs (AMD EPYC).", "r²SCAN DFPT electron–phonon coupling with its ground state, Boltzmann resistivity and Eliashberg equations (8 atoms, 162 k-points, 6-point q-mesh, 3,072-point fine k- and q-mesh): 23 min on 60 vCPUs (AMD EPYC).", "Together these used 24 vCPU-hours."]}}